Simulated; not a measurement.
{"formula": "LaSi2", "space_group": "P6/mmm", "property": "plasma frequency and Fermi velocity", "method": {"name": "r²SCAN", "program": "Our DFT code and BoltzTraP2 26.3.1", "known_error": "In our tests on 28 metals, its plasma frequencies missed the measured ones by 13% in the median and were mostly too high, most of all in the magnets Fe and FeSn, at 1.7 and 2.6 times the measured."}, "notes": ["BoltzTraP2 interpolated the bands from 240 irreducible k-points. The sums over the Fermi surface are at 300 K, without spin–orbit coupling. The plasma frequency is Drude's, unscreened. All electrons are taken to have one mean free path λ, which isn't calculated. Correlations that make electrons heavier are left out."], "caution": "The crystal's structure or ground state is in some doubt; see the notes after the results.", "values": {"plasma_frequency_eV": 6.15, "rms_fermi_velocity_1e5_m_per_s": 6.79, "resistivity_times_mean_free_path_1e-16_ohm_m2": 9.44, "lowest_plasma_frequency_eV": 4.3, "highest_plasma_frequency_eV": 6.89, "resistivity_times_mean_free_path_along_best_axis_1e-16_ohm_m2": 7.76, "resistivity_times_mean_free_path_along_worst_axis_1e-16_ohm_m2": 16.7}, "structure": {"cell": {"a": 4.118, "c": 4.433}, "sites": [["La", "1a", 0, 0, 0], ["Si", "2d", "1/3", "2/3", 0.5]], "relaxed_in": "r²SCAN", "starting_structure": "a calculated one from the Alexandria database"}, "ground_state": {"method": "r²SCAN", "program": "our DFT code", "energy_above_hull_meV_per_atom": 33, "magnetic_order": "none"}, "repeats": [{"of": "a sum over the Fermi surface", "report": ["Fermi surface at 300 K, on the structure that our DFT code relaxed, by BoltzTraP2 on VASP's bands in r²SCAN without spin–orbit coupling.", "The plasma frequency is 6.89 eV in the ab plane and 4.30 along c, with a root mean square of 6.15. The root-mean-square velocity is 6.79 × 10⁵ m/s. On its own k-mesh and at 300 K, this sum has 0.68 states per eV and atom at the Fermi level.", "With one mean free path for all electrons, the resistivity times that path is 7.76 × 10⁻¹⁶ Ω m² in the ab plane and 16.7 along c, with a harmonic mean of 9.44.", "Each run chooses its own uniform k-mesh, which here has 3,840 points, so part of any difference from another run may be the mesh's."], "run_times": {"this_calculation": ["BoltzTraP2, band interpolation and Boltzmann transport, 2 runs (3 atoms, 4 bands): 13 s (240 irreducible k-points) and 14 s (96 irreducible k-points) on 4 vCPUs (AMD EPYC)."]}}], "notes_on_the_results": {"notes": ["The plasma frequency is 6.89 eV in the ab plane and 4.30 along c, with a root mean square of 6.15. On their own k-mesh, these sums have 0.68 states per eV and atom at the Fermi level.", "The resistivity times λ is 7.76 × 10⁻¹⁶ Ω m² in the ab plane and 16.7 along c, with a harmonic mean of 9.44.", "The remaining notes are on the crystal's structure and ground state.", "The crystal lies 33 meV per atom above another structure of this formula, one from the Materials Project in space group I4_1/amd."]}, "run_times": {"this_property": ["Our DFT code, r²SCAN single point with band energies, 3 runs (3 atoms, 900 k-points): from 7 s (bands at 240 k-points) to 9 s (bands at 320 k-points) on 4 vCPUs (Intel Xeon), summing to 24 s.", "BoltzTraP2, band interpolation and Boltzmann transport, 2 runs (3 atoms, 4 bands): 12 s (96 irreducible k-points) and 16 s (240 irreducible k-points) on 4 vCPUs (AMD EPYC).", "Together these used 3.5 vCPU-minutes."]}}